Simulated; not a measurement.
{"formula": "BaZnMnTe3", "space_group": "Cmcm", "property": "orbital make-up of the electronic states", "method": {"name": "r²SCAN+rVV10, with Löwdin's projections of the states", "program": "our DFT code", "known_error": "In our tests on 61 crystals, our DFT code and VASP agreed within 0.05 eV on a centre and 1 point on a share nine times in ten, but another choice of orbitals often changes a share by 10 to 60% of itself, and typically moves a centre by 0.1 eV, or by 0.3 for an early metal's d and 0.7 for a metal's p."}, "notes": ["Our DFT code projects the states on free atoms' orbitals, made orthogonal by Löwdin's method, and our own script averages over energy, so counts and shares are approximate.", "A shell's centre is the mean energy of the middle 80% of its filled states, over all its element's atoms, and its marks are the means around their 10% and 90% points. Its count includes its share of the bonds, so a formally empty shell has one too.", "In our tests against measurement (in arXiv:1505.05245 and arXiv:2007.11150), r²SCAN put the d states of Zn and Cd 1.6 to 3.2 eV too high.", "Energies are from the valence-band top, and states are counted down to −12 eV, or −17 for Ba 5p, Zn 3d, Te 5s and Te 5p. A shell may have gaps between its marks, so its centre is a mean and needn't be a level. Weight in a distant band can pull a mark far out, and the centre too.", "The shares of the highest filled and the lowest empty state are means over any states that are degenerate with them. Those within 0.3 eV can differ, since a flatter band nearby can outweigh that state.", "The empty d shell of Ba is projected on for the shares, and not for the counts.", "The d shell of Ba is wide enough to take in part of the neighbours' states, so its weight in the filled states can be too high.", "These states are calculated without spin–orbit coupling, which would split Ba 5p and Te 5p.", "The remaining notes are on the crystal's structure and ground state.", "Without a U, the gap in r²SCAN+rVV10 of a compound with moments on an open d shell can be several times too narrow.", "r²SCAN+rVV10 can choose the wrong magnetic order, or give one to a crystal that really has none."], "caution": "Some of these results are doubtful; see the notes after them.", "structure": {"cell": {"a": 4.37, "b": 14.767, "c": 11.131}, "sites": [["Ba", "4c", 0, 0.2441, 0.25], ["Zn", "4c", 0, 0.5339, 0.25], ["Mn", "4a", 0, 0, 0], ["Te", "4c", 0, 0.9296, 0.25], ["Te", "8f", 0, 0.3691, 0.5526]], "relaxed_in": "r²SCAN+rVV10", "starting_structure": "a calculated one from the Open Quantum Materials Database"}, "values": {"filled_shells": {"Ba 5p": {"electrons_per_atom": 6.0, "centre_eV": -13.6, "lower_mark_eV": -13.8, "upper_mark_eV": -13.0}, "Zn 3d": {"electrons_per_atom": 10.0, "centre_eV": -7.29, "lower_mark_eV": -7.4, "upper_mark_eV": -7.2}, "Mn 3d": {"electrons_per_atom": 5.4, "centre_eV": -3.28, "lower_mark_eV": -3.9, "upper_mark_eV": -1.5}, "Te 5s": {"electrons_per_atom": 1.9, "centre_eV": -10.88, "lower_mark_eV": -11.7, "upper_mark_eV": -8.5}, "Te 5p": {"electrons_per_atom": 5.1, "centre_eV": -2.33, "lower_mark_eV": -4.5, "upper_mark_eV": -0.7}}, "shares_within_0.3_eV_of_the_valence_band_top_percent": {"Te 5p": 78, "Mn 3d": 12, "Ba 5d": 6, "Zn 3d": 1, "the rest": 3}, "shares_within_0.3_eV_of_the_conduction_band_bottom_percent": {"Ba 5d": 19, "Mn 3d": 18, "Te 5p": 11, "Te 5s": 2, "the rest": 50}, "shares_of_the_highest_filled_state_percent": {"Te 5p": 74, "Mn 3d": 14, "Ba 5d": 9, "the rest": 2}, "shares_of_the_lowest_empty_state_percent": {"Ba 5d": 16, "Mn 3d": 11, "Te 5p": 9, "Te 5s": 2, "the rest": 62}}, "ground_state": {"method": "r²SCAN+rVV10", "program": "our DFT code", "energy_above_hull_meV_per_atom": 59, "magnetic_order": "antiferromagnetic"}, "notes_on_the_results": {"notes": ["The highest energy at which Ba 5p holds most of the states is −13.39 eV, and the next band begins 1.30 eV above that.", "The rest of the states lies in shells that aren't named, such as most elements' outer s, or in no orbital, as between the atoms. At the conduction-band bottom it is so large that the named shells are a poor description. Most metals' empty p shells aren't projected on, so their neighbours' counts and shares take in part of that weight."]}, "run_times": {"this_property": ["Our DFT code, r²SCAN+rVV10 single point with density of states, 2 runs (12 atoms, 108 k-points, 845-point k-mesh for the density of states, spin-polarised): 2.2 to 2.3 min each on 16 vCPUs.", "Of these, the runs added for the analysis of the shells used 35 vCPU-minutes.", "Of these, the runs added for the analysis of the band edges used 37 vCPU-minutes."]}}